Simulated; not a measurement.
{"formula": "NaTl2SbCl6", "space_group": "P2_1/c", "property": "band gap", "method": {"name": "HSE06, without phonons or spin–orbit coupling, but for the values that name the coupling", "program": "dft", "known_error": "In our tests on ten halides of Tl or Pb, HSE06 without spin–orbit coupling missed the measured gap by 0.3 eV on average, either way."}, "notes": ["HSE06's band edges were sought on its k-mesh, at points where the ground state's bands lie at or near their edges, and where its own levels pointed to a narrower gap. So a place that symmetry doesn't fix is usually taken from those bands, and is only rough.", "The change that spin–orbit coupling makes to the gap is from HSE06 made self-consistent with it.", "In our tests on five halides of Tl or Pb, HSE06's gap with the coupling was 0.4 to 1.0 eV narrower than the measured one.", "Coordinates of k are in the reciprocal axes of the conventional cell."], "structure": {"cell": {"a": 7.057, "b": 7.611, "c": 12.543, "beta": 123.6}, "sites": [["Na", "2a", 0, 0, 0], ["Tl", "4e", 0.2225, 0.078, 0.7505], ["Sb", "2d", 0.5, 0, 0.5], ["Cl", "4e", 0.1466, 0.1867, 0.4579], ["Cl", "4e", 0.2768, 0.7001, 0.4583], ["Cl", "4e", 0.3425, 0.0143, 0.2531]], "relaxed_in": "r²SCAN+rVV10", "starting_structure": "a calculated one from the Open Quantum Materials Database"}, "values": {"band_gap_eV": 3.94, "gap_type": "indirect", "valence_top_at": "near k = (0, 0.26, 0)", "conduction_bottom_at": "zone-boundary point k = (0.5, 0, 0)", "least_direct_gap_eV": 4.08, "least_direct_gap_at": "zone-boundary point k = (0.5, 0, 0)", "band_gap_with_spin_orbit_eV": 3.77, "least_direct_gap_with_spin_orbit_eV": 3.9}, "ground_state": {"method": "r²SCAN+rVV10", "program": "dft", "energy_above_hull_meV_per_atom": 18, "band_gap_eV": 3.41, "band_gap_with_spin_orbit_eV": 3.23, "magnetic_order": "none"}, "run_times": {"this_property": ["HSE06 single point with band energies, 2 runs (20 atoms): 15 s (8 k-points, bands at 3 k-points) and 17 s (12 k-points, bands at 8 k-points) on 16 vCPUs (AMD EPYC).", "HSE06+SOC single point with band energies (20 atoms, 8 k-points, bands at 3 k-points): 1.8 min on 32 vCPUs (Intel Xeon).", "Together these used 65 vCPU-minutes."]}}